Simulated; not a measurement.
{"case": "Mg in place of Ga at the interface of Pd(001) on GaAs(001)", "method": "The results below are calculated by density functional theory, and not measured. Each follows the name of its functional. The learned potential PET-MAD relaxed 58 starting structures. From its lowest and displacements of the best, r²SCAN in our DFT code (PAW, 500 eV, Gaussian smearing of 0.1 eV) relaxed 12 to 0.02 eV/Å on a shifted 3×3 k-mesh, and gave the listed sites' values on 5×5. The slab has a dipole correction. Its two ends are held, at the distance that PET-MAD's relaxation or else the clean cell gave, unless r²SCAN's stress across it was over 0.3 GPa and so reset that. HSE06, also in our DFT code, ran on the whole cell at r²SCAN's structures. Its value is its difference from r²SCAN on 2×2, added to r²SCAN's. Taking that on 2×2 with another shift instead moves the energies and shifts that are given by up to 0.03 eV. For 2 of HSE06's sites our DFT code warned that a state with a gap or unpaired electrons might lie lower, which wasn't pursued. Band edges are the bulk crystal's in the same functional, placed in the cell by the potential at its atoms. For the lower density, only each region's lowest site, and any undistorted rival of a distorted one, were relaxed again by r²SCAN in a wider cell, with spin where they had it and values on 3×3. The meshes leave a change of under about 0.03 eV between the densities unresolved. A site has spin only where a moment is given. Nothing has spin–orbit coupling.", "check_against_measurements": "Too few measurements were found to check this method on compounds: r²SCAN missed 5 measured shifts of the barrier, all but one by hydrogen at an unknown density, by 0.06 eV (root mean square), against 0.14 eV for guessing no change. At contacts on Si and Ge the same method failed its checks of both segregation energies and shifts. No measurement tested a segregation or partition energy at a contact on a compound, which site is lowest, the barriers themselves, or any value in HSE06 or at the lower density.", "numerical_checks": "In 24 cases at contacts, r²SCAN single points in VASP came within 0.08 eV of our DFT code's for one segregation energy each and any shift, and a finer k-mesh moved those by up to 0.04 eV. A longer search found no lower site for that energy but for a form of Se in Si that only a dense sheet can take. A slab thinner by a fifth moved four dopants' energies at one contact by up to 0.07 eV from the semiconductor's interior and 0.13 eV from the metal's.", "limits": "This is one ordered interface at 0 K, with one dopant atom in each cell. It has no steps, dislocations, vacancies, clusters or second phases, which can dominate a real sample, and nothing tests whether so much of the dopant would dissolve.", "interface": "Calculated figures here are r²SCAN's, unless another method is named. Pd (fcc, space group Fm-3m, with a = 3.91 Å before straining) is laid with its (001) face on GaAs(001), and its [1 0 0] direction along the semiconductor's [1 1 0]. The semiconductor has r²SCAN's own lattice, and the contact is strained to fit it, by +2.5% both along that direction and across it. This orientation was picked because it fits a small cell, and needn't be the one in which a real film grows. The GaAs ends in a plane of 4 Ga. The next plane has 8 Pd, and the one over it 8 Pd. The bonds from the semiconductor to the contact, up to 1.2 times the sum of the covalent radii, are 16 Ga–Pd of 2.49 to 2.51 Å and 2 As–Pd of 2.73 Å. The slab has 30 Å of the semiconductor under 15 Å of the contact. The contact's far face is held on the strained crystal's sites, and is bare. The clean slab is calculated without spin, though r²SCAN would give the contact moments of up to 0.5 μB an atom, which the real metal lacks. Hydrogen closes 6 of the 8 bonds of the semiconductor's far face, and lone pairs fill the rest. The learned potential PET-MAD searched over where each crystal ends and how the two lie, with single atoms of Pd added or removed, and r²SCAN relaxed 3 of its lowest structures. The lowest that stayed abrupt was taken, with chemical potentials in the middle of their range. Short anneals with that potential then found no lower arrangement of the same atoms. The search may have missed a lower structure, and kept only abrupt ones, so any mixing or further reaction of the two crystals is left out. The structure wasn't compared with a measured one.", "definitions": "The segregation energy is that of the cell with Mg on the lowest site found at the interface, less that with it on the lowest found in one side's interior, both in place of Ga. It is negative where the dopant prefers the interface, which reaches from about 3.9 Å under the boundary to 3.6 Å over it. The boundary is the height at which GaAs, below, meets Pd. The energies in sites count from that lowest site at the interface. Every cell is neutral and has one dopant, so in an interior too the dopants form a sheet. Its carriers can pass to the other side, 1 to 2 nm away, so that reference isn't a bulk crystal's at a set Fermi level. The shift is the doped cell's barrier for electrons less the clean cell's, from the electrostatic potential at the deep atoms of each side, so that it includes any band bending in the first 1 to 2 nm. The barrier for holes changes by as much the other way. A barrier lies between the Fermi level and a band edge of bulk GaAs, and is negative where the Fermi level is in that band. It wasn't tried in place of As or Pd or as an interstitial, where it may lie lower.", "warnings": ["HSE06 had a coarse k-mesh here, on which other contacts' shifts were up to about 0.1 eV off.", "Some of these results are doubtful; see the notes after them."], "dopant_density_in_1e14_per_cm2": 1.56, "segregation_energy_eV": {"from the interior of GaAs": {"r2SCAN": -0.51, "HSE06": -0.64}}, "electron_barrier_shift_eV": {"r2SCAN": 0.37, "HSE06": 0.45}, "lowest_site_at_the_interface": {"relaxed_in": "r2SCAN", "place": "the third atomic layer of GaAs", "sort": "in place of Ga", "height_over_the_boundary_A": -3.5, "neighbours": "4 As at 2.54 to 2.55 Å", "replaces_atom": 100}, "barriers_eV": {"r2SCAN": {"clean": {"for electrons": 0.55, "for holes": 0.41}, "doped": {"for electrons": 0.92, "for holes": 0.04}}, "HSE06": {"clean": {"for electrons": 0.79, "for holes": 0.56}, "doped": {"for electrons": 1.24, "for holes": 0.11}}}, "at_a_lower_density_in_r2SCAN": {"dopant_density_in_1e14_per_cm2": 0.78, "segregation_energy_eV": {"from the interior of GaAs": -0.45}, "electron_barrier_shift_eV": 0.21, "neighbours_at_the_interface": "4 As at 2.56 Å"}, "sites": [{"relaxed_in": "r2SCAN", "place": "the interior of GaAs", "sort": "in place of Ga", "height_over_the_boundary_A": -14.9, "neighbours": "4 As at 2.53 Å", "replaces_atom": 61, "counts_as_the_interface": false, "energy_eV": {"r2SCAN": 0.51, "HSE06": 0.64}, "raises_the_upper_ends_levels_against_the_lowers_by_eV": {"r2SCAN": -0.48}}, {"relaxed_in": "r2SCAN", "place": "the seventh atomic layer of GaAs", "sort": "in place of Ga", "height_over_the_boundary_A": -9.3, "neighbours": "4 As at 2.53 to 2.54 Å", "replaces_atom": 65, "counts_as_the_interface": false, "energy_eV": {"r2SCAN": 0.39}, "raises_the_upper_ends_levels_against_the_lowers_by_eV": {"r2SCAN": -0.42}}, {"relaxed_in": "r2SCAN", "place": "the third atomic layer of GaAs", "sort": "in place of Ga", "height_over_the_boundary_A": -3.5, "neighbours": "4 As at 2.54 to 2.55 Å", "replaces_atom": 100, "counts_as_the_interface": true, "energy_eV": {"r2SCAN": 0.0, "HSE06": 0.0}, "electron_barrier_shift_eV": {"r2SCAN": 0.37, "HSE06": 0.45}}, {"relaxed_in": "r2SCAN", "place": "the first atomic layer of GaAs", "sort": "in place of Ga", "height_over_the_boundary_A": -0.8, "neighbours": "2 As at 2.49 to 2.52 Å and 4 Pd at 2.56 to 2.64 Å", "replaces_atom": 82, "counts_as_the_interface": true, "energy_eV": {"r2SCAN": 0.36}, "electron_barrier_shift_eV": {"r2SCAN": 0.13}}], "change_in_an_electrons_potential_energy": {"about": "In r²SCAN, with the dopant on that lowest site: the median over the other atoms in slices of 4 Å, against the deep atoms of GaAs.", "height_over_the_boundary_A": [-30, -26, -22, -18, -14, -10, -6, -2, 2, 6, 9, 14], "eV": [-0.01, 0.0, 0.0, 0.0, 0.01, 0.03, 0.06, -0.23, -0.38, -0.37, -0.37, -0.37]}, "structures": {"about": "Cartesian positions in Å, both relaxed in r²SCAN. The doped one has the lowest site at the interface, and began from PET-MAD's relaxed structure. Atoms count from 1.", "cell": [[8.0141, 0.0, 0.0], [0.0, 8.0141, 0.0], [0.0, 0.0, 60.3954]], "boundary_z": 38.11, "held_atoms": [1, 2, 8, 9, 15, 16, 22, 23, 29, 30, 31, 32, 33, 34, 123, 124, 129, 130, 135, 136, 141, 142, 147, 148, 153, 154, 159, 160, 165, 166], "clean": ["As 1.993 0.056 7.398", "Ga 4.170 4.029 9.005", "As 3.997 6.028 10.418", "Ga 6.000 1.987 11.835", "As 6.000 4.011 13.237", "Ga 8.012 0.005 14.670", "As 8.003 2.008 16.088", "As 1.992 3.876 7.787", "Ga 3.823 0.022 9.005", "As 3.997 2.021 10.418", "Ga 6.000 6.035 11.837", "As 6.000 0.005 13.268", "Ga 7.995 4.012 14.670", "As 8.003 6.015 16.088", "As 6.001 7.883 7.787", "Ga 7.829 4.029 9.005", "As 8.004 6.028 10.418", "Ga 1.993 2.028 11.837", "As 1.993 4.012 13.269", "Ga 3.988 0.005 14.670", "As 3.997 2.009 16.088", "As 6.000 4.062 7.398", "Ga 0.164 0.022 9.005", "As 8.004 2.021 10.418", "Ga 1.993 5.994 11.836", "As 1.993 0.004 13.238", "Ga 4.006 4.012 14.670", "As 3.997 6.016 16.088", "H 1.991 6.561 7.277", "H 1.995 4.652 6.500", "H 1.991 2.508 7.155", "H 6.002 6.514 7.157", "H 6.001 0.644 6.500", "H 6.000 2.554 7.277", "Ga 1.993 6.013 17.504", "As 1.993 0.005 18.920", "Ga 3.997 4.012 20.340", "As 3.995 6.015 21.758", "Ga 6.001 2.008 23.172", "As 6.001 4.011 24.589", "Ga 8.000 0.004 26.012", "As 7.997 2.008 27.430", "Ga 1.994 6.014 28.832", "As 1.994 0.004 30.244", "Ga 3.975 4.011 31.685", "Ga 1.993 2.011 17.505", "As 1.993 4.012 18.924", "Ga 3.995 0.005 20.340", "As 3.995 2.008 21.758", "Ga 6.001 6.015 23.173", "As 6.001 0.004 24.589", "Ga 7.999 4.011 26.012", "As 7.997 6.015 27.430", "Ga 1.994 2.008 28.832", "As 1.994 4.011 30.244", "Ga 3.975 0.004 31.685", "Ga 6.000 6.018 17.506", "As 6.000 0.005 18.926", "Ga 8.004 4.012 20.340", "As 8.006 6.015 21.758", "Ga 1.994 2.008 23.179", "As 1.994 4.011 24.599", "Ga 4.002 0.004 26.012", "As 4.005 2.008 27.430", "Ga 6.001 6.015 28.863", "As 6.001 0.004 30.288", "Ga 0.013 4.011 31.685", "Ga 6.000 2.006 17.506", "As 6.000 4.012 18.922", "Ga 8.006 0.005 20.340", "As 8.006 2.008 21.758", "Ga 1.994 6.015 23.179", "As 1.994 0.004 24.598", "Ga 4.002 4.011 26.012", "As 4.005 6.015 27.430", "Ga 6.001 2.008 28.863", "As 6.001 4.011 30.288", "Ga 0.013 0.004 31.685", "As 3.958 6.014 33.103", "Ga 6.001 2.007 34.446", "As 6.001 4.011 35.834", "Ga 7.901 0.003 37.393", "Pd 1.994 4.010 38.749", "Pd 0.041 4.011 40.828", "Pd 6.001 4.011 42.706", "Pd 7.985 2.007 38.900", "Pd 6.001 2.007 40.862", "Pd 3.982 2.007 42.709", "As 3.958 2.007 33.103", "Ga 6.001 6.014 34.446", "As 6.001 0.004 35.834", "Ga 7.901 4.011 37.393", "Pd 1.994 0.004 38.749", "Pd 0.041 0.004 40.828", "Pd 6.001 0.004 42.706", "Pd 7.985 6.014 38.901", "Pd 6.001 6.014 40.862", "Pd 3.982 6.014 42.709", "As 0.030 6.014 33.103", "Ga 1.994 2.007 34.602", "As 1.994 4.011 36.028", "Ga 4.101 0.003 37.393", "Pd 6.001 4.011 38.994", "Pd 3.948 4.011 40.828", "Pd 1.994 4.011 42.726", "Pd 4.018 2.007 38.900", "Pd 1.994 2.007 40.792", "Pd 0.006 2.007 42.709", "As 0.030 2.007 33.103", "Ga 1.994 6.014 34.602", "As 1.994 0.004 36.028", "Ga 4.101 4.011 37.393", "Pd 6.001 0.004 38.994", "Pd 3.948 0.004 40.828", "Pd 1.994 0.004 42.726", "Pd 4.018 6.014 38.901", "Pd 1.994 6.014 40.792", "Pd 0.006 6.014 42.709", "Pd 8.005 4.010 44.576", "Pd 6.001 4.010 46.434", "Pd 4.000 4.010 48.311", "Pd 1.995 4.010 50.174", "Pd 8.005 4.010 52.024", "Pd 6.000 4.010 53.895", "Pd 6.001 2.007 44.566", "Pd 4.003 2.007 46.442", "Pd 1.994 2.007 48.308", "Pd 8.005 2.006 50.171", "Pd 6.001 2.006 52.024", "Pd 3.997 2.006 53.895", "Pd 8.005 0.003 44.576", "Pd 6.001 0.003 46.434", "Pd 4.000 0.003 48.311", "Pd 1.995 0.003 50.174", "Pd 8.005 0.003 52.024", "Pd 6.000 0.003 53.895", "Pd 6.001 6.014 44.566", "Pd 4.003 6.014 46.442", "Pd 1.994 6.014 48.308", "Pd 8.005 6.014 50.171", "Pd 6.001 6.013 52.024", "Pd 3.997 6.013 53.895", "Pd 3.998 4.010 44.576", "Pd 1.994 4.010 46.443", "Pd 8.003 4.010 48.311", "Pd 6.002 4.010 50.176", "Pd 3.998 4.010 52.024", "Pd 1.993 4.010 53.895", "Pd 1.994 2.007 44.590", "Pd 8.000 2.007 46.442", "Pd 6.002 2.007 48.309", "Pd 3.998 2.006 50.171", "Pd 1.994 2.006 52.024", "Pd 8.004 2.006 53.895", "Pd 3.998 0.003 44.576", "Pd 1.994 0.003 46.443", "Pd 8.003 0.003 48.311", "Pd 6.002 0.003 50.176", "Pd 3.998 0.003 52.024", "Pd 1.993 0.003 53.895", "Pd 1.994 6.014 44.590", "Pd 8.000 6.014 46.442", "Pd 6.002 6.014 48.309", "Pd 3.998 6.014 50.171", "Pd 1.994 6.013 52.024", "Pd 8.004 6.013 53.895"], "doped": ["As 1.993 0.056 7.326", "Ga 4.170 4.029 8.932", "As 3.997 6.028 10.347", "Ga 6.000 1.988 11.765", "As 6.001 4.011 13.169", "Ga 8.013 0.006 14.603", "As 8.005 2.009 16.022", "As 1.992 3.876 7.714", "Ga 3.823 0.022 8.933", "As 3.997 2.021 10.347", "Ga 6.000 6.035 11.767", "As 6.001 0.005 13.200", "Ga 7.995 4.013 14.603", "As 8.004 6.016 16.021", "As 6.001 7.883 7.715", "Ga 7.829 4.029 8.933", "As 8.004 6.028 10.347", "Ga 1.993 2.028 11.767", "As 1.994 4.012 13.200", "Ga 3.988 0.006 14.603", "As 3.997 2.009 16.022", "As 6.000 4.062 7.326", "Ga 0.164 0.022 8.933", "As 8.004 2.021 10.347", "Ga 1.993 5.995 11.766", "As 1.994 0.004 13.169", "Ga 4.006 4.013 14.603", "As 3.998 6.016 16.021", "H 1.991 6.561 7.205", "H 1.995 4.652 6.428", "H 1.991 2.508 7.083", "H 6.002 6.514 7.085", "H 6.001 0.644 6.428", "H 6.000 2.554 7.205", "Ga 1.994 6.014 17.440", "As 1.994 0.005 18.857", "Ga 3.999 4.014 20.278", "As 3.998 6.017 21.700", "Ga 6.002 2.010 23.113", "As 6.002 4.011 24.535", "Ga 8.006 0.012 25.955", "As 8.001 2.010 27.386", "Ga 1.995 6.017 28.785", "As 1.996 -0.003 30.210", "Ga 4.000 4.011 31.632", "Ga 1.994 2.012 17.441", "As 1.994 4.014 18.861", "Ga 3.997 0.005 20.278", "As 3.999 2.010 21.695", "Ga 6.002 6.017 23.119", "As 6.002 0.009 24.535", "Ga 8.005 4.008 25.955", "As 8.009 6.017 27.362", "Ga 1.995 2.010 28.800", "As 1.995 4.022 30.210", "Ga 4.000 0.008 31.633", "Ga 6.001 6.019 17.440", "As 6.002 0.005 18.861", "Ga 8.004 4.014 20.278", "As 8.006 6.017 21.700", "Ga 1.995 2.010 23.112", "As 1.995 4.008 24.536", "Ga 3.999 0.012 25.955", "As 4.004 2.010 27.386", "Ga 6.002 6.017 28.767", "As 6.003 -0.026 30.212", "Ga -0.009 4.011 31.633", "Ga 6.001 2.007 17.442", "As 6.001 4.014 18.858", "Ga 8.006 0.005 20.278", "As 8.005 2.010 21.695", "Ga 1.995 6.017 23.122", "As 1.995 0.012 24.536", "Ga 3.999 4.008 25.955", "As 3.995 6.017 27.361", "Ga 6.003 2.009 28.823", "As 6.002 4.044 30.212", "Ga -0.009 0.008 31.633", "As 3.945 6.016 33.091", "Ga 6.001 2.009 34.308", "As 6.002 3.986 35.791", "Ga 7.885 -0.001 37.365", "Pd 1.994 4.034 38.753", "Pd 0.036 4.008 40.825", "Pd 6.001 4.008 42.701", "Pd 7.996 2.006 38.891", "Pd 6.001 2.006 40.847", "Pd 3.981 2.006 42.699", "As 3.978 2.009 33.013", "Ga 6.002 6.016 34.414", "As 6.001 0.031 35.791", "Ga 7.885 4.014 37.366", "Pd 1.994 -0.021 38.751", "Pd 0.036 0.005 40.825", "Pd 6.001 0.005 42.701", "Pd 7.977 6.013 38.902", "Pd 6.001 6.014 40.851", "Pd 3.984 6.013 42.701", "As 0.044 6.016 33.091", "Mg 1.995 2.009 34.598", "As 1.994 4.053 36.116", "Ga 4.117 0.000 37.365", "Pd 6.001 4.003 38.973", "Pd 3.952 4.008 40.825", "Pd 1.994 4.008 42.723", "Pd 4.007 2.006 38.891", "Pd 1.994 2.006 40.780", "Pd 0.008 2.006 42.699", "As 0.011 2.009 33.013", "Ga 1.995 6.016 34.649", "As 1.994 -0.037 36.115", "Ga 4.118 4.014 37.365", "Pd 6.001 0.011 38.972", "Pd 3.952 0.005 40.825", "Pd 1.994 0.004 42.723", "Pd 4.026 6.014 38.902", "Pd 1.994 6.013 40.798", "Pd 0.004 6.013 42.701", "Pd 8.002 4.009 44.571", "Pd 6.001 4.009 46.431", "Pd 3.999 4.010 48.309", "Pd 1.994 4.010 50.173", "Pd 8.005 4.010 52.024", "Pd 6.000 4.010 53.895", "Pd 6.001 2.006 44.563", "Pd 4.001 2.006 46.440", "Pd 1.994 2.006 48.305", "Pd 8.005 2.006 50.171", "Pd 6.001 2.006 52.024", "Pd 3.997 2.006 53.895", "Pd 8.002 0.003 44.571", "Pd 6.001 0.003 46.430", "Pd 3.999 0.003 48.309", "Pd 1.994 0.003 50.173", "Pd 8.005 0.003 52.024", "Pd 6.000 0.003 53.895", "Pd 6.001 6.013 44.562", "Pd 4.002 6.013 46.439", "Pd 1.994 6.013 48.306", "Pd 8.005 6.013 50.170", "Pd 6.001 6.013 52.024", "Pd 3.997 6.013 53.895", "Pd 4.001 4.009 44.571", "Pd 1.994 4.010 46.436", "Pd 8.003 4.010 48.309", "Pd 6.001 4.010 50.176", "Pd 3.998 4.010 52.024", "Pd 1.993 4.010 53.895", "Pd 1.994 2.006 44.584", "Pd 8.001 2.006 46.440", "Pd 6.001 2.006 48.308", "Pd 3.997 2.006 50.171", "Pd 1.994 2.006 52.024", "Pd 8.004 2.006 53.895", "Pd 4.000 0.003 44.571", "Pd 1.994 0.003 46.436", "Pd 8.003 0.003 48.309", "Pd 6.001 0.003 50.176", "Pd 3.998 0.003 52.024", "Pd 1.993 0.003 53.895", "Pd 1.994 6.013 44.584", "Pd 8.001 6.013 46.439", "Pd 6.001 6.013 48.307", "Pd 3.998 6.013 50.170", "Pd 1.994 6.013 52.024", "Pd 8.004 6.013 53.895"]}, "notes_on_the_results": {"warnings": ["In r²SCAN the Fermi level of the doped cell lies at or past a band edge of GaAs. Carriers then limit the shift, which depends on the method's gap and the slab's thickness.", "In r²SCAN a site about halfway to the interior of GaAs differs from the like site there by −0.12 eV, so that reference depends on its depth or its neighbours.", "With spin, a site in the third atomic layer of GaAs kept a moment, but the metal turned magnetic too. It is given without spin, and so lies somewhat too high."]}, "run_times": ["r²SCAN relaxation in our DFT code, 13 runs (166 atoms): 561 to 1,834 s each on 16 vCPUs (AMD EPYC).", "search of the dopant's sites with the learned potential PET-MAD (166 atoms): 195 s on 16 vCPUs (Intel Xeon).", "r²SCAN single point in our DFT code, 9 runs (166 to 332 atoms): 336 to 1,116 s each on 32 vCPUs (AMD EPYC).", "HSE06 single point in our DFT code, 4 runs (166 atoms): 505 to 628 s each on 32 vCPUs (AMD EPYC).", "r²SCAN single point in our DFT code, 6 runs (166 atoms): 162 to 237 s each on 16 vCPUs (AMD EPYC).", "run in our DFT code that needed a larger machine, 4 runs (166 to 332 atoms): 347 to 853 s each on 32 vCPUs (AMD EPYC).", "run in our DFT code that needed a larger machine, 3 runs (166 to 332 atoms): 248 to 650 s each on 60 vCPUs (AMD EPYC, Intel Xeon).", "HSE06 single point in our DFT code, 2 runs (166 atoms): 403 to 524 s each on 60 vCPUs (AMD EPYC).", "r²SCAN relaxation in our DFT code, 3 runs (332 atoms): 651 to 1,012 s each on 32 vCPUs (AMD EPYC).", "r²SCAN single point in our DFT code, 2 runs (332 atoms): 554 to 1,209 s each on 60 vCPUs (AMD EPYC).", "r²SCAN band edges of a bulk crystal in our DFT code, 2 runs (2 atoms): 5 to 7 s each on 16 vCPUs (AMD EPYC).", "HSE06 band edges of a bulk crystal in our DFT code (2 atoms): 8 s on 16 vCPUs (AMD EPYC)."]}